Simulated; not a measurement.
{"formula": "CaBPO5", "space_group": "P3_121", "property": "Pockels effect", "method": {"name": "r²SCAN perturbation theory for χ⁽²⁾, the Raman tensors, the Born charges and the vibrations at Γ, in a clamped cell at 0 K and at low optical frequency", "program": "The DFT code, with our own scripts for combining those by Veithen, Gonze and Ghosez's formula", "known_error": "In our tests of χ⁽²⁾, from which the electrons' part follows, on 17 crystals with gaps over 1.5 eV in r²SCAN, a main entry was typically 15% from the one measured with infrared light and at worst 3 times it, in NaNO₂, and small entries were far rougher."}, "notes": ["The electrons' response keeps r²SCAN's own gap, which is about 6.2 eV on its k-mesh, though a mesh can miss the band edges. The electrons' part of r doesn't rest on the vibrations, and is given for its own best directions.", "The remaining notes are on the crystal's structure and ground state.", "The gap in r²SCAN is typically 20 to 30% too narrow, by our tests."], "structure": {"cell": {"a": 6.623, "c": 6.723}, "sites": [["Ca", "3a", 0.3982, 0, "1/3"], ["B", "3a", 0.8977, 0, "1/3"], ["P", "3b", 0.4186, 0, "5/6"], ["O", "3b", 0.9521, 0, "5/6"], ["O", "6c", 0.1368, 0.6033, 0.3193], ["O", "6c", 0.158, 0.3502, 0.0403]], "relaxed_in": "r²SCAN", "starting_structure": "a calculated one from the Materials Project"}, "values": {"largest_r_pm_per_V": null, "largest_n3r_pm_per_V": null, "largest_n3r_over_the_permittivity_along_the_field_pm_per_V": null, "largest_electrons_part_pm_per_V": 0.11, "refractive_indices_for_light_polarised": {"across c": 1.666, "along c": 1.677}}, "ground_state": {"method": "r²SCAN", "program": "dft", "energy_above_hull_meV_per_atom": 0, "magnetic_order": "none"}, "notes_on_the_results": {"notes": ["No r is given. A vibration at Γ is imaginary, at 117i cm⁻¹, so in r²SCAN the crystal would distort, unless zero-point motion or heat holds it. The ions' response is given only at a minimum. That vibration's kinetic energy is 94% O. Moving the atoms along the vibration at 117i cm⁻¹ would lower the space group to P3_1."]}, "run_times": {"this_property": ["r²SCAN DFPT Raman tensors and χ⁽²⁾ with their ground state (24 atoms, 3×3×3 k-mesh, further k-points of its own for the field's response): 35 s on 16 vCPUs (AMD EPYC).", "r²SCAN DFPT Γ-point phonons, permittivity and Born charges with their ground state (24 atoms, 48 k-points, further k-points of its own for the field's response): 45 s on 16 vCPUs (AMD EPYC).", "Together these used 21 vCPU-minutes."]}}